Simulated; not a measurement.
{"formula": "FeNiPt2", "space_group": "P4/mmm", "property": "magnetocrystalline anisotropy and orbital moments", "method": {"name": "r²SCAN with spin–orbit coupling, in the projected form, by second variation, summed by tetrahedra", "program": "dft", "known_error": "On 20 ferromagnetic metals in our tests, given their measured structures and orders, it had the measured easy direction for 16 and the anisotropy constant within a factor of two for 10, but another order can reverse its sign. r²SCAN has no unique form for spins that can tilt. On 60 random magnets with small cells, in the DFT code but with smearing, older PAW data and coarser k-meshes, the spin–orbit part in its multicollinear form, which we trust less, differed from the projected form's by a median of 21%, and had the other sign for 6. In the projected form, second variation came within 10% of self-consistent runs for 56 of the 58 of those that had both."}, "notes": ["The anisotropy field is 2K/M, the magnetic hardness is √(K/μ₀M²), and the bound on the energy product is for a coercivity as large as that field.", "With so heavy an element, second variation can be a third off a self-consistent result.", "The anisotropy is for 0 K, and includes the dipolar energy. We haven't tested the orbital moments against measurements.", "The remaining notes are on the crystal's structure and ground state.", "A crystal with this formula and space group has been made, but this one began from another, predicted structure, and needn't have the same arrangement of atoms.", "r²SCAN puts the magnetic metals Cr, Fe and Co too low in energy beside many of their compounds, so one that has been made can seem unstable, most of all where that element is among its competing phases.", "r²SCAN can give a metal moments that are too large, or that the real one lacks, and can choose the wrong order."], "caution": "The crystal's structure or ground state is in some doubt; see the notes after the results.", "values": {"anisotropy_constant_MJ_per_m3": 5.3, "anisotropy_energy_meV_per_magnetic_atom": 0.89, "easy_axis": "c", "direction_is_clear_of_the_k_point_error": true, "anisotropy_field_T": 13, "magnetic_hardness_parameter": 2.47, "bound_on_the_energy_product_kJ_per_m3": 217, "spin_magnetisation_T": 1.04, "orbital_moments_μB": {"spins along c": {"Fe": 0.071, "Ni": 0.073, "Pt": 0.077}, "spins along a": {"Fe": 0.072, "Ni": 0.056, "Pt": 0.094}}}, "structure": {"cell": {"a": 2.715, "c": 7.335}, "sites": [["Fe", "1a", 0, 0, 0], ["Ni", "1b", 0, 0, 0.5], ["Pt", "2h", 0.5, 0.5, 0.2532]], "relaxed_in": "r²SCAN", "starting_structure": "a calculated one from the Alexandria database"}, "ground_state": {"method": "r²SCAN", "program": "dft", "energy_above_hull_meV_per_atom": 71, "magnetic_order": "ferromagnetic"}, "notes_on_the_results": {"notes": ["Spin–orbit coupling is added to the collinear state by second variation. In r²SCAN the spin moments within atomic spheres are Fe 3.29, Ni 0.97, Pt 0.39 μB. The magnetic atoms are taken to be those of Fe and Ni.", "The easy axis is c. Spins at right angles to it, along a, cost 0.89 meV per magnetic atom more, so K = 5.30 MJ/m³, to within about 0.27 from the k-points and how they are summed.", "In meV per magnetic atom, the energy along a less that along c is made of +0.97 from spin–orbit coupling in second variation with smearing, −0.04 from removing the smearing and −0.04 from the dipolar fields between the atoms (without a sample's shape). Half the change in each element's spin–orbit energy is Fe −0.31, Ni −0.07, Pt +1.19. That splits what two elements cause together equally between them, and would add up to the first part if second order were exact.", "Orbital moments are means over a site's atoms, projected on orthogonalised (Löwdin) atomic orbitals, in second variation, and positive where parallel to the atom's spin.", "The dipolar part is summed over the spin density of the run without spin–orbit coupling. It leaves out each atom's field on itself, taking an atom to be all the points that lie nearest to it.", "In its projected form, r²SCAN sees the spin density only along the direction that is being tested, so a tilt of the spins away from that direction has no exchange field.", "The finest k-mesh has 26,460 points. The directions' energies are summed on it by tetrahedra, which have no smearing but converge more slowly with the k-mesh. The density, the spin and orbital moments and the elements' shares have a Gaussian smearing of 0.1 eV. The PAW data and the cutoff, of 627 eV, are the defaults of the DFT code.", "The remaining notes are on the crystal's structure and ground state.", "The crystal lies 71 meV per atom above another structure of this formula, one from the Materials Project in space group P4/mmm too but with its atoms arranged differently."]}, "run_times": {"this_property": ["r²SCAN single point (4 atoms, 980 k-points, spin-polarised): 18 s on 4 vCPUs (Intel Xeon).", "NumPy and SciPy, dipolar sum over the spin density: 2 s on 4 vCPUs (Intel Xeon).", "r²SCAN single point with force-theorem magnetic anisotropy, continued from the converged state, 2 runs (4 atoms, 980 k-points, spin-polarised): 2.2 min (7,840-point k-mesh for the non-self-consistent bands) and 4.4 min (26,460-point k-mesh for the non-self-consistent bands) on 4 vCPUs (Intel Xeon).", "Together these used 28 vCPU-minutes."]}}